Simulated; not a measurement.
{"molecule": "NbF2", "what": "The cross section and rate for the ionisation of niobium difluoride by electrons, with its polarisability, in the gas", "formula": "F2Nb", "about": "Each species is calculated as one molecule in vacuum, in its lowest form found. Molecules are chosen to fill series, and some have never been made.", "series": ["The ions of MF2, in the gas", "The ions of NbX2, in the gas", "The ions of NbFₙ, in the gas", "The ions of NbF2Clₙ, in the gas", "The ions of NbF₂₋ₙClₙ, in the gas"], "method": {"structure": "The lowest form found of the neutral, a quartet, from starts that the learned potential OrbMol-v2 proposed. It was relaxed in ωB97X-D3(BJ), in PySCF.", "cross_section": "The binary-encounter-Bethe (BEB) model of Kim and Rudd (Phys. Rev. A 50, 3954), a formula with no fitted constant, on the binding and kinetic energies of Hartree–Fock orbitals from PySCF 2.15.1. Those are in def2-TZVP. The level with the largest share (100%) of the orbital that ωB97X-D3(BJ)'s ion lacks is moved to ωB97M-V's vertical ionisation energy, as is any that lies above that, and the others keep Hartree–Fock's energies, which are often too deep. The rates depend strongly on those levels, so they're rougher than the peak. It's the total over all the ions that a collision gives, but leaves out excitation followed by autoionisation. Orbitals of like energies are listed together. Atoms beyond Ne have that basis uncontracted, and SBKJC core potentials, after Huo and Kim (Chem. Phys. Lett. 319, 576). Ionisation from those cores is left out.", "on_G₀W₀'s_levels": "The same sum, on ωB97X-D3(BJ)'s orbitals in that basis, with their binding energies from PySCF's G₀W₀ (density-fitted, by analytic continuation), and with no level moved. Each estimates a band of the photoelectron spectrum, without spin–orbit coupling, though beyond about 20 eV a real band often breaks up into satellites. Levels that DFT puts deeper than 40 eV only keep DFT's energies, and are marked so. A level's make-up is Löwdin's, in the free atoms' orbitals. Each spin has levels of its own, which only roughly stand for the ion's multiplets.", "dipole_and_polarisability": "ωB97M-V without its VV10 term, in PySCF, with all electrons in x2c-TZVPPall and diffuse functions. The polarisability is the electronic part alone, from the dipole in small static fields."}, "checks_against_measurements": ["On 1 measured peak cross section of a transition metal's compound, BEB on Hartree–Fock's levels is off by 0.30 Å² (2.0%), but that is too few to judge. BEB on G₀W₀'s levels is off by 9.7%.", "The rates, and the cross sections away from the peak, aren't checked.", "On 23 measured first photoelectron bands of transition metals' compounds (mostly closed shells), G₀W₀ is off by a mean of 0.25 eV (2.6%) and at most 0.7 eV, which passes the limit of 5% that was set beforehand. Their deeper levels aren't checked.", "On 16 measured polarisabilities (of hydrides, halides, three metallocenes and OsO4), ωB97M-V is off by a mean of 0.31 Å³ (3.6%), which passes the limit of 6% that was set beforehand, as do its trends. It had no case like this one, so this counts as unchecked."], "vertical_ionisation_energy_eV": {"ωB97M-V": 8.06, "PBE0-D3(BJ)": 8.29, "r²SCAN-D4": 8.46, "B2GP-PLYP-D3(BJ)": 8.2, "CCSD(T)": 8.28}, "Hartree–Fock_orbitals_[binding_eV,kinetic_eV,electrons]": [[8.5, 24.7, 1, "moved to the ionisation energy"], [10.7, 46.8, 2], [16.5, 84.3, 4], [17.0, 79.2, 4], [17.3, 78.9, 2], [18.7, 80.0, 2], [40.0, 103.0, 2], [41.8, 103.5, 2], [44.0, 48.1, 2], [47.6, 53.0, 1], [49.0, 46.5, 3], [74.6, 31.1, 1], [77.6, 30.6, 1], [714.5, 1013.4, 4]], "BEB_cross_section_Å²": {"10 eV": 0.256, "12 eV": 0.623, "15 eV": 1.18, "20 eV": 2.21, "30 eV": 4.0, "50 eV": 5.57, "70 eV": 6.17, "100 eV": 6.33, "200 eV": 5.5, "500 eV": 3.51, "1000 eV": 2.2}, "its_peak": {"eV": 94, "Å²": 6.33}, "BEB_rate_coefficient_for_Maxwellian_electrons_m³_per_s": {"kT = 2 eV": {"value": 3.1e-16, "with_the_methods'_highest_and_lowest_ionisation_energies": [2.5e-16, 3.1e-16]}, "kT = 3 eV": {"value": 1.8e-15, "with_the_methods'_highest_and_lowest_ionisation_energies": [1.6e-15, 1.8e-15]}, "kT = 5 eV": {"value": 9.3e-15, "with_the_methods'_highest_and_lowest_ionisation_energies": [8.6e-15, 9.3e-15]}, "kT = 10 eV": {"value": 4.3e-14, "with_the_methods'_highest_and_lowest_ionisation_energies": [4.1e-14, 4.3e-14]}}, "on_G₀W₀'s_levels": {"G₀W₀_levels_[binding_eV,kinetic_eV,electrons,make-up]": [[8.3, 24.6, 1, "55% Nb 5s, 35% Nb 4d"], [9.0, 46.1, 2, "97% Nb 4d"], [14.7, 85.2, 6, "98% F 2p"], [15.3, 77.3, 4, "86% F 2p"], [16.5, 80.7, 2, "84% F 2p"], [34.8, 108.8, 2, "90% F 2s"], [36.0, 106.0, 2, "86% F 2s"], [40.6, 46.3, 2, "100% Nb 4p", "DFT's"], [43.1, 46.2, 4, "94% Nb 4p", "DFT's"], [66.6, 31.2, 1, "99% Nb 4s", "DFT's"], [68.1, 31.0, 1, "99% Nb 4s", "DFT's"], [673.3, 1012.9, 4, "100% F 1s", "DFT's"]], "BEB_cross_section_Å²": {"10 eV": 0.354, "12 eV": 0.867, "15 eV": 1.53, "20 eV": 3.04, "30 eV": 5.07, "50 eV": 6.82, "70 eV": 7.44, "100 eV": 7.53, "200 eV": 6.44, "500 eV": 4.05, "1000 eV": 2.53}, "its_peak": {"eV": 88, "Å²": 7.56}, "BEB_rate_coefficient_for_Maxwellian_electrons_m³_per_s": {"kT = 2 eV": 4.1e-16, "kT = 3 eV": 2.4e-15, "kT = 5 eV": 1.2e-14, "kT = 10 eV": 5.5e-14}, "agreement": "Its first level, at 8.26 eV, is 2% above ωB97M-V's vertical ionisation energy. Its peak is 19% above that on Hartree–Fock's levels, and its rate at kT = 3 eV is 34% above theirs."}, "in_ωB97M-V": {"dipole_moment_D": 0.53, "mean_polarisability_Å³": 7.82}, "atoms_in_ωB97X-D3(BJ)_Å": "Nb 0.000 0.000 0.000; F -1.693 0.124 0.817; F 1.442 -0.635 -1.032", "run_times": ["ωB97X-D3(BJ) relaxations of a neutral species, with its vibrations, and its single points in four functionals and with spin–orbit coupling, and its ions at that structure, its Hartree–Fock orbitals and its dipole in small fields, in PySCF (3 atoms): 279 s on 4 vCPUs (AMD EPYC).", "ωB97X-D3(BJ) single points of a neutral and its cation, with the neutral's Hartree–Fock orbitals and G0W0 levels, in PySCF (3 atoms): 22 s on 4 vCPUs (Intel Xeon)."]}